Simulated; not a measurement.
{"material": "amorphous SiO₂/largely crystalline HfO₂ with an oxide layer of 75% Ta and 25% Ce", "family": "dipole layers between amorphous silica and largely crystalline hafnia", "design": {"dopant": "Ce", "codopant": "Ta", "share": 75}, "added_cations_1e14_per_cm2": {"Ce": 1.81, "Ta": 5.44}, "method": "Learned potentials made this structure. NEP89 quenched the two films, and PET-MAD relaxed them, and then, with every mass set to 25 u, melted the middle of the stack at 5000 K, held it at 3200 K for 4.5 ps, cooled it to 1400 K in 9 ps and then to 100 K, and relaxed it. r²SCAN at 500 eV (PAW, Γ point, dipole correction) then relaxed it for up to 12 steps, towards 0.12 eV/Å. Atoms tagged 0 stayed where the potentials put them, and those tagged 2 moved as one body. The undoped stacks' and crystalline oxides' values were calculated beforehand in the DFT code, with the same PAW files. A threshold shift is the vacuum step of a blank, which is the same stack with a layer of HfO₂, less this stack's.", "check_against_measurements": "This method missed its check: for six elements, differences between mean shifts were 0.32 V off, where 0.25 was allowed and predicting no change gives 0.44. That supports a large change's direction, and not its size. The other quantities are unchecked. No measured shift was compared for Ce.", "limits": "There is no silicon channel, gate metal or fixed charge, and the layer was put at the interface by hand. The potentials have no explicit long-range electrostatics. PET-MAD's energies favour large dipoles more than r²SCAN's do, so it probably exaggerates differences between layers. The slab's free faces can set its gap. The melt's height is fixed by an assumed volume for each oxide, which the added thickness mostly repeats.", "note": "This is one small glass. Its step scatters from glass to glass by 0.6 to 1.2 V, depending on the layer, so only the mean of many is a prediction. A state's shares are as the DFT code divides it among the atoms, and another division would give other shares.", "zero_of_the_shifts": "The blank only adds HfO₂ to HfO₂, which should shift nothing, yet its vacuum step lies 0.26 ± 0.05 V from that of the stack with no layer, for an unknown cause. So the zero of these shifts is unsure by about that much, and those from the blank were mostly more negative than the measured ones.", "threshold_shift_of_all_cells_V": {"mean": -0.377, "standard_error": 0.063, "cells": 125, "mean_from_the_stack_with_no_layer": -0.113}, "r2SCAN": {"vacuum_step_hafnia_less_silica_eV": -0.157, "slab_gap_eV": 1.37, "highest_filled_state_shares": {"O": 0.95, "Si": 0.0, "Hf": 0.05, "Ce": 0.0, "Ta": 0.0}, "lowest_empty_state_shares": {"O": 0.03, "Si": 0.0, "Hf": 0.0, "Ce": 0.97, "Ta": 0.0}, "threshold_shift_V": -1.451, "largest_force_left_eV_per_angstrom": 0.574, "dopants": {"Ce": {"effective_coordination_number": 4.09, "oxygen_bond_angstrom": 2.136, "share_of_its_oxygens_on_Si": 0.11, "share_of_its_oxygens_on_Hf": 0.56}, "Ta": {"effective_coordination_number": 4.93, "oxygen_bond_angstrom": 1.938, "share_of_its_oxygens_on_Si": 0.05, "share_of_its_oxygens_on_Hf": 0.4}}, "Si_O_Si_bridges": 47, "oxygens_on_one_Si": 2, "O_O_bonds": 0}, "structure_from_the_learned_potentials": {"cell_angstrom": [10.5, 10.5, 30.0], "elements": "O O O Si O Si O Si O O O Si Si O Si O Si O O Si O O O Si Si O O O Si Si O Si O Si O Si O Si O Si O O Si O Si O O O O Si O O O O O O O O O O Si O Si O Si O O O O O Si O Hf Hf O Hf O O O O O O Hf O Hf Hf O Hf O Hf O O O O O Hf Hf Hf O O Hf O Hf O O O O Hf Hf O O O Hf O O O Hf O O Hf O O O Hf O O O O O O Hf O Hf O O O Hf O O Hf O O Hf O O O O O O Ce Ce Ta O O O O Ta O O O Ta O O Ta Ta O Ta O O O O", "tags": "111010011010001111101001000000111001010101100100101101010011110010001110222112122122121111221112111212121121212122121122212221212111212212121221111111111111111111111111111", "positions_angstrom": [[2.549, 5.737, 10.012], [3.976, 1.879, 12.191], [4.394, 0.857, 9.926], [3.048, 6.274, 8.589], [5.751, 6.156, 10.168], [3.704, 4.766, 6.123], [3.866, 1.414, 7.634], [4.15, 0.375, 12.787], [0.298, 8.873, 12.149], [5.513, 8.206, 5.509], [6.654, 5.001, 12.223], [8.765, 9.824, 6.442], [5.03, 0.634, 8.451], [2.208, 0.648, 5.685], [1.883, 9.044, 11.69], [5.498, 10.13, 12.171], [5.653, 7.396, 9.122], [8.028, 9.002, 11.758], [8.536, 1.635, 9.93], [8.962, 6.721, 6.633], [4.061, 5.57, 12.165], [8.94, 5.704, 7.912], [10.147, 10.12, 5.597], [2.595, 6.035, 11.606], [7.987, 1.631, 8.428], [7.657, 6.452, 5.662], [0.04, 3.918, 9.07], [5.44, 9.821, 7.559], [5.764, 9.775, 5.952], [8.961, 4.293, 8.709], [2.767, 10.084, 12.513], [6.397, 8.909, 11.609], [0.788, 1.367, 9.294], [3.611, 1.467, 6.034], [2.461, 5.691, 5.52], [5.534, 6.104, 11.792], [8.666, 0.412, 7.631], [9.122, 1.989, 11.382], [1.766, 6.825, 7.767], [0.765, 10.24, 9.219], [6.324, 6.992, 7.706], [7.972, 4.385, 10.009], [4.083, 2.307, 10.658], [6.371, 1.542, 8.501], [6.106, 6.777, 6.101], [9.474, 0.622, 12.096], [8.414, 3.063, 7.779], [5.112, 5.533, 5.698], [1.9, 9.578, 10.154], [1.471, 6.856, 6.158], [6.157, 8.698, 9.98], [9.862, 9.689, 9.881], [4.819, 0.511, 5.357], [1.33, 5.349, 12.296], [8.879, 8.308, 7.038], [5.484, 3.229, 10.58], [3.632, 4.993, 7.744], [3.628, 3.132, 5.711], [2.606, 7.633, 11.797], [0.021, 2.868, 11.343], [9.5, 9.626, 11.482], [5.909, 7.558, 12.371], [1.202, 9.896, 6.104], [1.726, 8.403, 5.624], [6.916, 3.806, 11.141], [1.096, 9.805, 7.708], [4.09, 7.516, 8.787], [7.354, 10.024, 5.625], [7.933, 2.87, 12.058], [2.605, 2.968, 10.204], [0.963, 2.839, 9.95], [10.402, 6.494, 5.891], [4.143, 9.308, 24.209], [9.4, 9.304, 24.221], [5.289, 0.556, 24.643], [2.97, 9.166, 20.483], [1.711, 4.067, 20.982], [0.363, 2.304, 22.825], [9.314, 0.949, 16.796], [5.615, 5.807, 22.824], [5.286, 4.058, 24.638], [4.214, 7.557, 20.99], [4.139, 5.805, 24.208], [8.145, 2.304, 22.638], [6.031, 0.509, 18.976], [1.48, 0.556, 23.107], [9.492, 4.137, 20.627], [0.343, 7.426, 19.11], [9.89, 4.241, 14.65], [8.271, 5.755, 20.463], [0.366, 9.305, 22.826], [8.141, 5.807, 22.638], [2.106, 0.502, 20.833], [1.796, 2.442, 18.887], [4.745, 1.911, 19.826], [1.475, 7.554, 23.103], [5.763, 3.791, 19.272], [2.964, 2.417, 20.492], [7.018, 7.479, 21.091], [2.849, 0.56, 24.582], [9.922, 5.621, 16.406], [0.042, 7.55, 24.636], [3.023, 5.885, 20.491], [5.285, 7.556, 24.64], [0.442, 7.351, 16.886], [7.031, 0.599, 20.936], [8.104, 0.556, 24.6], [5.719, 7.694, 19.586], [4.14, 2.305, 24.211], [6.976, 3.939, 21.001], [2.888, 5.802, 22.62], [4.816, 1.247, 17.3], [1.477, 4.053, 23.104], [2.894, 9.316, 22.621], [8.67, 8.564, 16.253], [5.62, 9.308, 22.83], [8.428, 2.292, 20.498], [9.514, 5.847, 18.586], [2.846, 4.057, 24.577], [9.397, 2.301, 24.221], [0.36, 5.802, 22.821], [7.116, 2.314, 18.891], [8.1, 7.556, 24.594], [6.731, 4.056, 23.12], [0.042, 4.052, 24.639], [9.912, 9.242, 18.917], [2.893, 2.303, 22.62], [9.706, 2.417, 18.876], [2.846, 7.558, 24.572], [9.6, 0.596, 20.606], [8.565, 9.344, 20.561], [4.163, 6.477, 18.8], [9.395, 5.802, 24.22], [7.13, 9.187, 19.241], [8.099, 4.055, 24.594], [8.149, 9.313, 22.638], [0.448, 4.049, 19.094], [0.047, 0.553, 24.641], [1.622, 7.62, 20.919], [6.735, 0.557, 23.124], [4.624, 9.563, 19.44], [5.62, 2.306, 22.83], [6.73, 7.557, 23.121], [9.48, 7.441, 20.638], [2.917, 6.576, 16.451], [4.048, 9.264, 16.378], [6.528, 9.107, 14.903], [0.945, 9.821, 16.524], [1.796, 8.35, 14.768], [0.289, 0.666, 18.466], [9.833, 5.116, 13.012], [8.175, 0.047, 15.727], [6.673, 5.711, 19.218], [0.416, 4.154, 17.113], [6.8, 10.277, 17.136], [6.85, 1.192, 15.023], [4.606, 6.002, 16.962], [5.502, 6.392, 15.286], [7.992, 5.957, 16.02], [5.928, 7.515, 17.467], [10.445, 8.582, 15.183], [4.947, 4.253, 17.41], [4.211, 0.623, 14.35], [6.945, 7.528, 15.903], [5.292, 0.259, 15.866], [9.988, 6.859, 14.428], [2.407, 8.474, 16.62], [4.166, 4.239, 20.415], [2.1, 8.708, 18.601], [9.507, 9.991, 14.374], [1.609, 5.793, 19.072]]}, "structure_after_r2SCAN": {"cell_angstrom": [10.5, 10.5, 30.0], "elements": "O O O Si O Si O Si O O O Si Si O Si O Si O O Si O O O Si Si O O O Si Si O Si O Si O Si O Si O Si O O Si O Si O O O O Si O O O O O O O O O O Si O Si O Si O O O O O Si O Hf Hf O Hf O O O O O O Hf O Hf Hf O Hf O Hf O O O O O Hf Hf Hf O O Hf O Hf O O O O Hf Hf O O O Hf O O O Hf O O Hf O O O Hf O O O O O O Hf O Hf O O O Hf O O Hf O O Hf O O O O O O Ce Ce Ta O O O O Ta O O O Ta O O Ta Ta O Ta O O O O", "tags": "111010011010001111101001000000111001010101100100101101010011110010001110222112122122121111221112111212121121212122121122212221212111212212121221111111111111111111111111111", "positions_angstrom": [[2.572, 5.649, 9.977], [4.105, 1.686, 12.324], [4.408, 0.798, 9.938], [3.048, 6.274, 8.589], [5.717, 6.086, 10.142], [3.704, 4.766, 6.123], [3.866, 1.414, 7.634], [4.341, 0.177, 12.908], [0.422, 8.932, 12.157], [5.513, 8.206, 5.509], [6.637, 4.933, 12.218], [8.765, 9.824, 6.442], [5.03, 0.634, 8.451], [2.208, 0.648, 5.685], [1.984, 9.025, 11.674], [5.689, 10.05, 12.176], [5.654, 7.353, 9.13], [8.15, 8.85, 11.72], [8.526, 1.57, 9.936], [8.962, 6.721, 6.633], [4.057, 5.528, 12.165], [8.94, 5.704, 7.912], [10.147, 10.12, 5.597], [2.594, 5.956, 11.573], [7.987, 1.631, 8.428], [7.657, 6.452, 5.662], [0.04, 3.918, 9.07], [5.44, 9.821, 7.559], [5.764, 9.775, 5.952], [8.961, 4.293, 8.709], [2.958, 9.897, 12.589], [6.522, 8.799, 11.593], [0.811, 1.394, 9.232], [3.611, 1.467, 6.034], [2.461, 5.691, 5.52], [5.531, 6.034, 11.771], [8.666, 0.412, 7.631], [9.097, 1.903, 11.395], [1.766, 6.825, 7.767], [0.826, 10.266, 9.229], [6.324, 6.992, 7.706], [7.955, 4.322, 10.006], [4.099, 2.183, 10.789], [6.371, 1.542, 8.501], [6.106, 6.777, 6.101], [9.409, 0.549, 12.165], [8.414, 3.063, 7.779], [5.112, 5.533, 5.698], [1.995, 9.673, 10.176], [1.471, 6.856, 6.158], [6.233, 8.623, 9.969], [9.94, 9.702, 9.901], [4.819, 0.511, 5.357], [1.347, 5.221, 12.226], [8.879, 8.308, 7.038], [5.477, 3.136, 10.659], [3.632, 4.993, 7.744], [3.628, 3.132, 5.711], [2.579, 7.557, 11.674], [-0.003, 2.771, 11.345], [9.583, 9.575, 11.504], [5.963, 7.473, 12.339], [1.202, 9.896, 6.104], [1.726, 8.403, 5.624], [6.921, 3.736, 11.16], [1.096, 9.805, 7.708], [4.09, 7.516, 8.787], [7.354, 10.024, 5.625], [7.924, 2.794, 12.083], [2.604, 2.858, 10.374], [0.967, 2.824, 9.983], [10.402, 6.494, 5.891], [4.534, 8.404, 24.483], [9.79, 8.399, 24.495], [5.68, -0.349, 24.917], [3.362, 8.27, 20.739], [2.106, 3.174, 21.25], [0.754, 1.399, 23.098], [9.525, 0.122, 17.249], [6.006, 4.903, 23.098], [5.676, 3.154, 24.912], [4.608, 6.659, 21.223], [4.53, 4.9, 24.482], [8.536, 1.399, 22.912], [6.384, -0.381, 19.208], [1.871, -0.349, 23.38], [9.868, 3.268, 20.918], [0.726, 6.573, 19.422], [10.757, 4.086, 14.897], [8.65, 4.878, 20.766], [0.757, 8.4, 23.1], [8.532, 4.902, 22.911], [2.492, -0.4, 21.075], [2.184, 1.557, 19.174], [5.124, 1.021, 20.068], [1.866, 6.65, 23.376], [6.148, 2.914, 19.529], [3.361, 1.521, 20.776], [7.404, 6.627, 21.338], [3.24, -0.344, 24.856], [10.239, 4.778, 16.832], [0.433, 6.645, 24.91], [3.406, 4.995, 20.747], [5.676, 6.651, 24.914], [0.752, 6.489, 17.045], [7.39, -0.309, 21.181], [8.494, -0.349, 24.874], [6.114, 6.811, 19.812], [4.531, 1.4, 24.485], [7.348, 3.038, 21.257], [3.279, 4.897, 22.894], [5.074, 0.429, 17.507], [1.868, 3.149, 23.378], [3.285, 8.412, 22.895], [9.003, 7.863, 16.443], [6.011, 8.404, 23.103], [8.781, 1.39, 20.787], [9.828, 5.033, 18.885], [3.237, 3.152, 24.851], [9.788, 1.396, 24.495], [0.751, 4.898, 23.095], [7.486, 1.418, 19.143], [8.491, 6.651, 24.868], [7.122, 3.151, 23.394], [0.433, 3.148, 24.913], [10.268, 8.342, 19.205], [3.284, 1.398, 22.894], [10.107, 1.514, 19.236], [3.237, 6.653, 24.846], [9.958, -0.317, 20.903], [8.91, 8.437, 20.835], [4.544, 5.61, 19.022], [9.786, 4.897, 24.494], [7.512, 8.315, 19.453], [8.49, 3.15, 24.868], [8.54, 8.408, 22.912], [0.84, 3.136, 19.424], [0.438, -0.352, 24.915], [2.018, 6.736, 21.167], [7.126, -0.348, 23.398], [4.991, 8.672, 19.661], [6.01, 1.401, 23.104], [7.121, 6.652, 23.395], [9.888, 6.552, 20.96], [3.304, 5.756, 16.687], [4.291, 8.484, 16.457], [6.834, 8.348, 15.032], [1.274, 9.038, 16.779], [2.018, 7.519, 14.97], [0.684, -0.225, 18.802], [10.008, 4.89, 13.323], [8.452, -0.653, 16.047], [7.058, 4.833, 19.5], [0.678, 3.238, 17.433], [6.984, 9.374, 17.312], [7.13, 0.496, 15.347], [5.006, 5.165, 17.186], [5.857, 5.601, 15.472], [8.51, 5.328, 15.812], [6.376, 6.609, 17.662], [10.697, 7.993, 15.387], [5.4, 3.424, 17.634], [4.526, 0.164, 14.493], [7.269, 6.785, 15.998], [5.514, -0.48, 16.029], [10.05, 6.831, 13.992], [2.695, 7.613, 16.797], [4.54, 3.352, 20.644], [2.45, 7.833, 18.824], [9.875, 9.537, 14.711], [1.958, 4.907, 19.342]]}, "run_times": ["melt and quench of 2 cells with the learned potential PET-MAD, 64 runs (171 atoms): 2,213 to 5,624 s each on 4 vCPUs (AMD EPYC, Intel Xeon).", "r²SCAN relaxation, 128 runs (171 atoms): 453 to 12,162 s each on 16 vCPUs (AMD EPYC, Intel Xeon).", "HSE06 single point, 4 runs (171 atoms): 829 to 1,451 s each on 16 vCPUs (Intel Xeon)."]}